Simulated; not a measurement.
{"formula": "HfVSn4", "space_group": "I4/mcm", "property": "Mössbauer parameters", "of": {"nucleus": "119Sn"}, "method": {"name": "r²SCAN", "program": "dft", "known_error": "In our tests its isomer shifts missed 27 measured ones by 0.12 mm/s on average, and its splittings were typically a quarter off, and too large for tin(II)."}, "notes": ["The parameters are for atoms at rest. Velocities are for the γ ray of 23.87 keV. The splitting has the sign of eQVzz, for the excited level's tabulated quadrupole moment Q of −132 mb (Stone, IAEA, INDC(NDS)-0833, 2021).", "The hyperfine field rests on the calculated magnetic order, leaves out its orbital and dipolar parts, and isn't given as a value. At Sb in Pd₂MnSb it was 15% too large (Phys. Rev. C 13, OSTI 7362589).", "The isomer shift is against CaSnO₃ or SnO₂, from the density at the nucleus by a straight line that is fitted to the measured shifts of 27 sites. How well it ranks similar crystals hasn't been tested.", "Spin–orbit coupling is left out, which can move the gradients at and beside Hf and Sn. In our tests it moved some heavy elements' by next to nothing, and Bi's in Bi₂Se₃ by over half.", "The gradients are those of the magnetic state, whose order, uneven filling of the orbitals or slight distortion can give a site a gradient or an asymmetry that the structure's symmetry forbids.", "The remaining notes are on the crystal's structure and ground state.", "r²SCAN puts grey tin, the reference for Sn, about 0.1 eV per atom too far below white tin, the metal (against the real difference in Mehl et al., arXiv:2010.07168). So a metal's formation energy can be about 0.1 eV too high for each Sn atom, as our fit to measured intermetallics also finds, with a wide scatter. That changes its energy above the hull only where elemental Sn is a competing phase.", "r²SCAN can give a metal moments that are too large, or that the real one lacks, and can choose the wrong order."], "values": {"sites": {"Sn": {"isomer_shift_mm_per_s": 2.11, "quadrupole_splitting_mm_per_s": 1.72, "Vzz_1e21_V_per_m2": -20.6, "asymmetry": 0.21, "Vzz_axis": "at right angles to c", "contact_hyperfine_field_T": null}}}, "structure": {"cell": {"a": 6.864, "c": 11.528}, "sites": [["Hf", "4c", 0, 0, 0], ["V", "4a", 0, 0, 0.25], ["Sn", "16l", 0.1575, 0.6575, 0.1372]], "relaxed_in": "r²SCAN", "starting_structure": "a calculated one from the Alexandria database"}, "ground_state": {"method": "r²SCAN", "program": "dft", "energy_above_hull_meV_per_atom": 105, "magnetic_order": "ferromagnetic"}, "notes_on_the_results": {"notes": ["At Sn the calculation gives a contact hyperfine field of −23.4 T, counted as positive along the crystal's net spin moment.", "By Löwdin's projections, Sn's valence shell holds 1.47 s and 2.70 p electrons, of which the p orbital along the axis of Vzz holds 1.07 electrons, and the two across it 0.82 each on average. These counts move charge from anions to cations, so they compare only between sites with like neighbours, and to about 0.03 electron. In our tests such counts followed large changes of a gradient, but not always those of about 10%. In a few test crystals an s electron was worth about +3.6 mm/s of shift, and a p electron −0.4."]}, "run_times": {"this_property": ["r²SCAN single point with electric field gradients, 2 runs (12 atoms, spin-polarised): 49 s (7×7×7 k-mesh) and 86 s (800 k-points) on 16 vCPUs (Intel Xeon).", "r²SCAN single point (12 atoms, 400 k-points, spin-polarised): 45 s on 16 vCPUs (Intel Xeon).", "Together these used 48 vCPU-minutes."]}}